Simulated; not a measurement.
{"material": "amorphous Nb₀.₇Zr₀.₃O₂.₀₁N₀.₂₂ on GaN", "family": "amorphous insulators on GaN and silicon carbide", "design": {"channel": "GaN", "host": "Nb", "guest": "Zr", "share": 0.3, "nitrogen": 0.1}, "what": "band alignment of amorphous Nb₀.₇Zr₀.₃O₂.₀₁N₀.₂₂ on GaN(0001)", "method": "The line-up is the mean of 10 stacks in r²SCAN, and the insulator's edges are the median of 6 vibrating cells in dielectric-dependent PBE0. All were quenched with the learned potential PET-MAD. The channel's edges are HSE06's, with spin–orbit coupling. The code is our DFT code, but for the channel's lattice and spin–orbit shift and the permittivity, which are VASP's. The interfaces are abrupt, with no interlayer. A stack has a gap if r²SCAN gives it over 0.3 eV at its one k-point. The others are averaged in, and the barriers are unsound if they are the majority. The optical permittivity is from r²SCAN in VASP.", "check_against_measurements": {"summary": "Barriers for holes were compared with 18 photoemission values from three groups, mostly of simple oxides on GaN. A change of insulator within one group's values was 0.63 eV off, against 1.03 eV for predicting no change, but among the metal oxides alone it was hardly better than predicting no change. Barriers for electrons failed the same check (1.6 eV off, no better than no change), and oxynitrides, the interface's own dipole and the other properties are unchecked.", "properties": {"barrier for holes": {"bar": "missed, with an error in a change of 0.63 eV, where 0.5 was allowed and predicting no change gives 1.03", "least_change_taken_as_resolved": "0.65 eV"}}, "failed": {"barrier for electrons": "an error in a change of 1.63 eV, against a bar of 0.50 and 1.60 for predicting no change"}}, "known_limit": "Against 12 measured cases on GaN and SiC, ten of this method's conduction edges were within about 0.8 eV, as often high as low. MgO's was about 3 eV too low, and that of an oxide of Al and Ti 1.5 eV too high. So a change in the barrier for electrons between insulators was no better than predicting none.", "caveats": ["By our own rule, a cell is partly crystallised if its cations' strongest Bragg peak is over half a perfect crystal's. Glassy ones have 0.15 to 0.4 of it, and some lie between.", "The hybrid's gaps of these glasses can miss those of real films by about 2 eV either way. Silica's is 9.9 eV against a measured 8.9 (Afanas'ev and Stesmans, 2000), and MgO's barriers on GaN are 2.3 eV for holes and 0.1 for electrons, against a measured 1.2 and 2.8 (Supardan and colleagues, 2019)."], "percent_of_stacks_with_a_gap": 100.0, "channel_gap_ev": 3.154, "values": {"electron_barrier_ev": 0.388, "hole_barrier_ev": 0.764, "insulator_gap_ev": 4.305}, "standard_errors_of_sampling": {"electron_barrier_ev": 0.101, "hole_barrier_ev": 0.113, "insulator_gap_ev": 0.092}, "partly_crystallised_but_counted_with_the_rest": {"stacks": "0 of 10", "cells_of_the_glass": "0 of 6"}, "definitions": "The barrier for holes is the channel's valence edge less the insulator's, and that for electrons is the insulator's conduction edge less the channel's. By our own rule, the glass's valence edge passes over one filled level for every 20 anions, which in oxides usually puts it 0.2 to 0.7 eV under the highest, and with nitrogen can put it further. Its conduction edge passes over up to as many empty levels that are spread over fewer than ten atoms.", "run_times": ["r²SCAN and HSE06 on the channel's crystal in our DFT code (4 atoms): 11 s on 16 vCPUs (Intel Xeon).", "melt, quench and vibrations of the glass with PET-MAD, 6 runs (97 atoms): 1,250 to 1,860 s each on 4 vCPUs (AMD EPYC, Intel Xeon).", "r²SCAN relaxation of the glass in our DFT code, 6 runs (97 atoms): 239 to 805 s each on 16 vCPUs (AMD EPYC, Intel Xeon).", "levels of the glass in our DFT code, once with HSE06 and twice with dielectric-dependent PBE0, 6 runs (97 atoms): 203 to 1,897 s each on 16 vCPUs (AMD EPYC, Intel Xeon).", "melt and quench of the insulator on the channel with PET-MAD, 10 runs (283 atoms): 736 to 1,772 s each on 16 vCPUs (AMD EPYC, Intel Xeon).", "r²SCAN relaxation of the stack in our DFT code, 10 runs (373 atoms): 384 to 785 s each on 16 vCPUs (AMD EPYC, Intel Xeon)."]}